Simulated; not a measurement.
{"formula": "NaVH3BP2O10", "space_group": "C2/c", "property": "magnetic ground state among collinear orders", "method": {"name": "r²SCAN+U (U = 1 eV on V)", "program": "dft", "known_error": "On oxides and halides with a U in our tests, it told rightly whether a magnet has a net moment or is an antiferromagnet in 158 of 184, missed measured ordered moments by 0.3 μB on average, and gave an order to 10 of 11 that really have none. Its competing phases and elements may have used one too. Put on one zero, their energies agreed within 0.13 meV per atom in nine of ten, but about one magnetic run in fifty ended in another state."}, "notes": ["The moments are spins alone, and a site's is that within a sphere whose radius is about 0.4 of its atom's shortest bond.", "In our tests on oxides, the gap in r²SCAN with a U missed measured ones by 0.5 eV on average, and was about as often too wide as too narrow."], "caution": "Some of these results are doubtful; see the notes after them.", "structure": {"cell": {"a": 10.396, "b": 8.25, "c": 9.13, "beta": 116.09}, "sites": [["Na", "4e", 0, 0.1338, 0.25], ["V", "4c", 0.25, 0.25, 0], ["H", "4d", 0.25, 0.25, 0.5], ["H", "8f", -0.0146, 0.3251, 0.9233], ["B", "4e", 0, 0.5263, 0.25], ["P", "8f", 0.2217, 0.0687, 0.6758], ["O", "8f", 0.0588, 0.3759, 0.8998], ["O", "8f", 0.1122, 0.4182, 0.2511], ["O", "8f", 0.1613, 0.197, 0.5386], ["O", "8f", 0.171, 0.102, 0.1115], ["O", "8f", 0.1721, 0.1047, 0.8063]], "relaxed_in": "r²SCAN+U (U = 1 eV on V)", "starting_structure": "a measured one from the Crystallography Open Database"}, "values": {"magnetic_order": "antiferromagnetic", "kind_of_order_is_decided_in_this_method": true, "net_moment_μB_per_formula_unit": 0.0, "site_moments_μB": {"V": [1.56, -1.56]}, "list_of_orders": [{"order": "the ground state's order (spins opposed in all of the V–V pairs at 5.20 Å, all at 6.15 Å and none at 6.64 Å)", "energy_meV_per_magnetic_atom": -0.7}, {"order": "spins opposed in none of the V–V pairs at 5.20 Å, all at 6.15 Å and all at 6.64 Å", "energy_meV_per_magnetic_atom": -0.7}, {"order": "spins opposed in half of the V–V pairs at 5.20 Å, half at 6.15 Å and none at 6.64 Å", "energy_meV_per_magnetic_atom": -0.4}, {"order": "spins opposed in half of the V–V pairs at 5.20 Å, half at 6.15 Å and all at 6.64 Å", "energy_meV_per_magnetic_atom": -0.4}, {"order": "parallel spins", "energy_meV_per_magnetic_atom": 0}]}, "ground_state": {"method": "r²SCAN+U", "program": "dft", "energy_above_hull_meV_per_atom": 0}, "notes_on_the_results": {"notes": ["By their coarse meshes of k-points, the list's energies can be several meV off.", "The lowest orders that were compared lie within 1 meV per magnetic atom of each other, so in this method the crystal would order only below about 10 K, if at all, unless other pairs of spins couple more strongly.", "Spins are opposed in all of the V–V pairs at 5.20 Å and in all at 6.15 Å. The spins form alternating (001) layers, 4.1 Å apart.", "This is the lowest state found from eight collinear starts. The list's distances and energies, per V, are from rougher runs with fewer k-points, on the structure relaxed from parallel spins. With the full k-points, and relaxed only where that promised a gain, this state lies 0.7 meV per V below parallel spins. Relaxing this order promised next to no gain, so its structure is the one to which the parallel start relaxed. The list leaves out further states, from −0.3 up.", "The electrons with a U may settle in several states, and this is the lowest that a search found in this cell."]}}